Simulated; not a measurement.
{"formula": "RbCeRhS3", "space_group": "P2_1/m", "property": "altermagnetism and spin splitting", "method": {"name": "r²SCAN+rVV10", "program": "dft", "known_error": "Its classing of a given order agreed with a second analysis for all 137 antiferromagnets in our tests, so it is as sure as the calculated order and structure."}, "notes": ["The remaining notes are on the crystal's structure and ground state.", "r²SCAN leaves the 4f electron of trivalent Ce at the Fermi level, which can make an insulator a metal. A partly filled 4f shell has several states in r²SCAN, and a calculation can end in one that is up to 0.1 eV per atom above the lowest."], "caution": "The crystal's structure or ground state is in some doubt; see the notes after the results.", "structure": {"cell": {"a": 8.954, "b": 4.024, "c": 9.261, "beta": 107.49}, "sites": [["Rb", "2e", 0.1967, 0.25, 0.235], ["Ce", "2e", 0.6772, 0.25, 0.1607], ["Rh", "2e", 0.0842, 0.25, 0.5866], ["S", "2e", 0.1237, 0.25, 0.8556], ["S", "2e", 0.5418, 0.25, 0.8457], ["S", "2e", 0.8121, 0.25, 0.4688]], "relaxed_in": "r²SCAN+rVV10", "starting_structure": "a calculated one from the Alexandria database"}, "values": {"is_altermagnet": false, "largest_spin_moment_within_a_sphere_μB": 0.33}, "ground_state": {"method": "r²SCAN+rVV10", "program": "dft", "energy_above_hull_meV_per_atom": 145, "magnetic_order": "antiferromagnetic"}, "notes_on_the_results": {"notes": ["In the calculated order, spins are parallel out to 7.05 Å, and opposed in all of the Ce–Ce pairs at 7.42 Å and in all at 7.53 Å. The real crystal's pattern can be another.", "It isn't an altermagnet, since a translation takes one spin's atoms to the other's, which makes the two spins' bands the same at every k-point. None of the orders that were searched is one.", "The remaining notes are on the crystal's structure and ground state.", "DFT often gives a metal weak moments that the real one lacks, so this one's may not be real."]}}